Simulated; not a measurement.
{"material": "ZrNi on AlN(000-1)", "family": "contacts to nitride semiconductors", "design": {"semiconductor": "AlN", "face": "(000-1)", "contact": "ZrNi"}, "name": "ZrNi on AlN(000-1)", "semiconductor": "AlN", "semiconductor_face": "(000-1)", "contact": "ZrNi", "contact_structure": "relaxed from COD 2310219", "contact_space_group": "Cmcm", "spin": "none, so any magnetic order is left out", "terminating_element": null, "segregated_element": null, "method": "Periodic cells of alternating semiconductor and contact, each with two interfaces and its own orientation of the contact, which takes the strain. The learned potential PET-MAD chose each cell's endings and arrangement. Our DFT code then relaxed all but the semiconductor's middle in r²SCAN (PAW, 480 eV). A barrier joins r²SCAN's Fermi level to the bulk's HSE06 band edges through the electrostatic potential in that middle, with spin–orbit coupling in the valence edge. It is the named face's, and the interface energy is the mean of that face's and the opposite one's. The interface energy is against the bulk semiconductor and the strained contact, whose strain energy is the learned potential's, at the chemical potentials given, which are in the middle of any range that is left free, and against the pure element for any added atoms. That with no reservoir has each cell at the potentials that favour it least, of those that the two crystals allow. A relaxation has settled once its forces are under 0.12 eV/Å and the next step promises under 0.03 eV, or once they are under 0.35 eV/Å and two steps have gained under 0.03 eV.", "check_against_measurements": {"summary": "This method failed its comparison with measurements on such contacts. Against published electron barriers of 13 contacts on GaN and AlN, it was 1.16 eV off (root mean square), though studies of n-type and p-type layers differ by more than that among themselves. Within one study, the difference between two contacts was 1.00 eV off, which is worse than the 0.42 eV of predicting none. AlGaN₂, BN, most compounds and interface energies are unchecked. That comparison came before the search was made to favour stoichiometric faces, and a rerun of most of its cases was still worse than predicting none. The calculated gaps of GaN and AlN are 3.15 and 5.61 eV, against a measured 3.43 (Liu et al., MRS Proceedings) and 6.02 (Physical Review B 82, 075208, 2010). So these values are this method's, and aren't known to be a real contact's.", "properties": {}}, "notes": ["on this polar face the barrier is rough, as the potential's slope in the semiconductor's middle is followed in a straight line to the face", "every interface is clean and at 0 K; the search lets the outer 3 to 4 Å of each crystal mix, which for a reactive metal can take up most or all of the contact, as that may be only 11 Å thick", "the search is short and can miss the lowest arrangement, and the barriers have no image lowering or band bending", "the k-mesh is shifted to leave out the zone's centre, so states at a band's very edge aren't sampled; a negative barrier means that the Fermi level lies in the band, and its size is rough", "VASP supplied the band edges' small steps from the k-mesh to the true extrema, and the spin–orbit shift", "in choosing the cells, any more or less N than a stoichiometric face has was priced at whichever end of the semiconductor's range of chemical potentials favours it least", "the search could add or remove outer atoms, so the element that meets the contact needn't be the one that usually ends this face"], "electron_barrier_eV": 2.18, "hole_barrier_eV": 3.43, "hse06_band_gap_eV": 5.61, "interface_energy_J_per_m2": 1.85, "interface_energy_with_no_reservoir_J_per_m2": 1.98, "values_are": "means over the cells", "cells_without_a_result": 0, "barrier_standard_error_eV": 0.17, "barrier_standard_error_is": "from these cells' scatter", "chemical_potentials_against_the_elements_eV": {"Al": -1.63, "N": -1.63, "Zr": -0.46, "Ni": -0.46}, "cells": [{"contact_face": "(110)", "contact_strains_percent": [2.6, 2.0], "area_angstrom2": 66.8, "formula": "Al72N72Ni27Zr30", "electron_barrier_eV": 1.73, "hole_barrier_eV": 3.87, "interface_energy_J_per_m2": 1.77, "rough_electron_barrier_at_the_opposite_face_eV": 2.71, "k_mesh": [6, 2, 1], "largest_force_eV_per_angstrom": 0.05, "relaxation_settled": true, "thickest_mixed_layer_angstrom": 0.0, "contact_atoms": 57, "contact_atoms_over_3.6_angstrom_from_the_semiconductors": 40, "structure_from_the_learned_potential": {"lattice_angstrom": [[4.659, 2.69, 0.0], [-6.212, 10.759, 0.0], [0.138, 1.866, 37.4]], "species": ["Ni", "Ni", "Ni", "Ni", "Ni", "Ni", "Zr", "Zr", "Zr", "Zr", "Zr", "Zr", "Ni", "Ni", "Ni", "Al", "Al", "Al", "Al", "Al", "Al", "Al", "Al", "N", "N", "N", "N", "N", "N", "N", "N", "Al", "Al", "Al", "Al", "Al", "Al", "Al", "Al", "N", "N", "N", "N", "N", "N", "N", "N", "Al", "Al", "Al", "Al", "Al", "Al", "Al", "Al", "N", "N", "N", "N", "N", "N", "N", "N", "Al", "Al", "Al", "Al", "Al", "Al", "Al", "Al", "N", "N", "N", "N", "N", "N", "N", "N", "Al", "Al", "Al", "Al", "Al", "Al", "Al", "Al", "N", "N", "N", "N", "N", "N", "N", "N", "Al", "Al", "Al", "Al", "Al", "Al", "Al", "Al", "N", "N", "N", "N", "N", "N", "N", "N", "Al", "Al", "Al", "Al", "Al", "Al", "Al", "Al", "N", "N", "N", "N", "N", "N", "N", "N", "Al", "Al", "Al", "Al", "Al", "Al", "Al", "Al", "N", "N", "N", "N", "N", "N", "N", "N", "Al", "Al", "Al", "Al", "Al", "Al", "Al", "Al", "N", "N", "N", "N", "N", "N", "N", "N", "Zr", "Zr", "Zr", "Zr", "Zr", "Zr", "Ni", "Ni", "Ni", "Ni", "Ni", "Ni", "Zr", "Zr", "Zr", "Zr", "Zr", "Zr", "Ni", "Ni", "Ni", "Ni", "Ni", "Ni", "Zr", "Zr", "Zr", "Zr", "Zr", "Zr", "Ni", "Ni", "Ni", "Ni", "Ni", "Ni", "Zr", "Zr", "Zr", "Zr", "Zr", "Zr"], "cartesian_positions_angstrom": [[-5.066, 9.623, -15.012], [-0.885, 2.409, -14.748], [-3.007, 6.089, -14.748], [3.472, 2.49, -14.47], [-0.76, 9.824, -14.47], [1.377, 6.171, -14.226], [-0.957, 4.82, -13.418], [-3.196, 8.693, -13.288], [1.279, 0.948, -13.286], [2.648, 3.982, -12.648], [0.119, 8.364, -12.649], [-1.65, 11.597, -12.723], [-2.112, 6.725, -12.254], [0.107, 2.871, -12.254], [1.704, 6.363, -11.806], [-0.024, 0.052, -10.404], [-4.624, 8.02, -10.402], [-3.206, 10.7, -10.362], [0.028, 5.395, -10.238], [-1.604, 8.012, -10.224], [1.478, 2.673, -10.225], [-2.995, 5.456, -10.145], [-1.431, 2.746, -10.145], [-1.588, 11.635, -9.864], [-0.007, 8.93, -9.725], [3.072, 3.597, -9.726], [1.608, 6.308, -9.664], [1.52, 0.879, -9.675], [-3.137, 8.944, -9.674], [-1.466, 6.277, -9.509], [0.045, 3.66, -9.509], [-1.566, 11.648, -7.854], [3.101, 3.572, -7.766], [-0.015, 8.97, -7.766], [-4.666, 11.64, -7.765], [-3.122, 8.968, -7.765], [1.562, 6.281, -7.707], [0.021, 3.605, -7.643], [-1.526, 6.284, -7.643], [-1.561, 13.426, -7.223], [-0.023, 10.763, -7.223], [-3.1, 10.762, -7.217], [3.109, 5.366, -7.172], [1.543, 8.078, -7.172], [1.57, 2.669, -7.166], [-1.562, 8.093, -7.166], [0.029, 5.396, -7.104], [-4.67, 8.075, -5.288], [-3.102, 10.76, -5.289], [1.546, 8.076, -5.251], [-1.558, 8.087, -5.256], [3.108, 5.369, -5.251], [0.012, 5.386, -5.217], [-0.0, -0.014, -5.288], [1.566, 2.675, -5.257], [-1.558, 11.652, -4.694], [1.551, 0.883, -4.698], [-0.003, 8.975, -4.688], [-3.118, 8.969, -4.698], [1.566, 6.283, -4.675], [-1.556, 6.285, -4.689], [3.113, 3.578, -4.689], [0.006, 3.579, -4.689], [-1.553, 11.656, -2.781], [1.553, 0.897, -2.781], [0.0, 8.966, -2.781], [-3.106, 8.966, -2.781], [1.553, 6.276, -2.781], [-1.553, 6.276, -2.781], [3.106, 3.586, -2.781], [0.0, 3.586, -2.781], [-4.659, 8.069, -2.193], [-3.106, 10.759, -2.193], [1.553, 8.069, -2.193], [-1.553, 8.069, -2.193], [3.106, 5.38, -2.193], [0.0, 5.38, -2.193], [0.0, 0.0, -2.193], [1.553, 2.69, -2.193], [-4.659, 8.069, -0.294], [-3.106, 10.759, -0.294], [1.553, 8.069, -0.294], [-1.553, 8.069, -0.294], [3.106, 5.38, -0.294], [0.0, 5.38, -0.294], [0.0, 0.0, -0.294], [1.553, 2.69, -0.294], [-1.553, 11.656, 0.294], [1.553, 0.897, 0.294], [0.0, 8.966, 0.294], [-3.106, 8.966, 0.294], [1.553, 6.276, 0.294], [-1.553, 6.276, 0.294], [3.106, 3.586, 0.294], [0.0, 3.586, 0.294], [-1.553, 11.656, 2.193], [1.553, 0.897, 2.193], [0.0, 8.966, 2.193], [-3.106, 8.966, 2.193], [1.553, 6.276, 2.193], [-1.553, 6.276, 2.193], [3.106, 3.586, 2.193], [0.0, 3.586, 2.193], [-4.659, 8.069, 2.781], [-3.106, 10.759, 2.781], [1.553, 8.069, 2.781], [-1.553, 8.069, 2.781], [3.106, 5.38, 2.781], [0.0, 5.38, 2.781], [0.0, 0.0, 2.781], [1.553, 2.69, 2.781], [-4.657, 8.065, 4.667], [-3.105, 10.753, 4.663], [1.561, 8.074, 4.674], [-1.543, 8.069, 4.67], [3.104, 5.383, 4.667], [0.005, 5.388, 4.671], [-0.012, -0.007, 4.662], [1.549, 2.693, 4.663], [-1.552, 11.645, 5.284], [1.544, 0.891, 5.248], [0.009, 8.963, 5.303], [-3.1, 8.956, 5.279], [1.556, 6.285, 5.304], [-1.546, 6.28, 5.307], [3.098, 3.592, 5.284], [-0.006, 3.596, 5.279], [1.513, 0.874, 7.104], [-0.01, 3.599, 7.149], [-3.1, 8.952, 7.149], [-1.559, 11.639, 7.165], [3.088, 3.59, 7.165], [-1.53, 6.29, 7.187], [0.027, 8.972, 7.186], [1.572, 6.297, 7.187], [1.521, 2.659, 7.732], [-3.148, 10.746, 7.733], [4.632, 2.674, 7.754], [-1.544, 2.706, 7.811], [-4.641, 8.069, 7.81], [-1.532, 8.086, 7.82], [0.025, 5.388, 7.821], [-3.072, 5.399, 7.846], [1.48, 2.574, 9.571], [-3.242, 10.753, 9.572], [4.551, 2.627, 9.631], [-1.525, 8.133, 9.686], [0.07, 5.371, 9.687], [-1.516, 2.695, 9.694], [-4.634, 8.099, 9.693], [-3.002, 5.439, 9.732], [3.007, 3.552, 10.19], [-1.632, 11.587, 10.189], [1.424, 0.822, 10.326], [-1.447, 6.338, 10.399], [-3.069, 8.999, 10.389], [0.046, 3.6, 10.392], [1.612, 6.318, 10.418], [0.065, 8.997, 10.418], [-0.017, 7.16, 12.022], [-1.984, 10.39, 11.997], [1.795, 3.833, 12.001], [-1.454, 4.189, 12.529], [-3.307, 7.401, 12.527], [-5.329, 11.263, 12.58], [-3.158, 12.514, 13.475], [0.997, 5.414, 13.698], [-1.021, 8.901, 13.698], [-3.498, 9.948, 13.97], [0.665, 2.741, 13.979], [-1.354, 6.382, 14.135], [-1.109, 11.35, 14.818], [3.074, 4.109, 14.818], [1.021, 7.754, 14.888], [-4.453, 11.758, 15.698], [-0.369, 4.497, 15.722], [-2.494, 8.177, 15.722], [-2.158, 13.087, 16.541], [1.923, 5.859, 16.499], [-0.168, 9.48, 16.5], [-2.511, 10.506, 17.082], [1.64, 3.313, 17.076], [-0.488, 6.881, 16.967], [-4.854, 9.129, 17.873], [-0.722, 1.973, 17.871], [-2.792, 5.549, 17.893], [-3.522, 12.301, 18.738], [0.617, 5.189, 18.744], [-1.398, 8.678, 18.745], [-5.837, 10.964, 19.567], [-1.732, 3.807, 19.57], [-3.769, 7.336, 19.571], [-1.476, 11.047, 20.076], [2.628, 3.938, 20.077], [0.553, 7.479, 20.18], [-3.789, 9.676, 20.875], [0.284, 2.618, 20.875], [-1.826, 6.105, 20.958], [-2.594, 12.834, 21.694], [1.563, 5.668, 21.827], [-0.508, 9.258, 21.826]]}, "structure_relaxed_in_r2scan": {"lattice_angstrom": [[4.659, 2.69, 0.0], [-6.212, 10.759, 0.0], [0.147, 1.869, 37.342]], "species": ["Ni", "Ni", "Ni", "Ni", "Ni", "Ni", "Zr", "Zr", "Zr", "Zr", "Zr", "Zr", "Ni", "Ni", "Ni", "Al", "Al", "Al", "Al", "Al", "Al", "Al", "Al", "N", "N", "N", "N", "N", "N", "N", "N", "Al", "Al", "Al", "Al", "Al", "Al", "Al", "Al", "N", "N", "N", "N", "N", "N", "N", "N", "Al", "Al", "Al", "Al", "Al", "Al", "Al", "Al", "N", "N", "N", "N", "N", "N", "N", "N", "Al", "Al", "Al", "Al", "Al", "Al", "Al", "Al", "N", "N", "N", "N", "N", "N", "N", "N", "Al", "Al", "Al", "Al", "Al", "Al", "Al", "Al", "N", "N", "N", "N", "N", "N", "N", "N", "Al", "Al", "Al", "Al", "Al", "Al", "Al", "Al", "N", "N", "N", "N", "N", "N", "N", "N", "Al", "Al", "Al", "Al", "Al", "Al", "Al", "Al", "N", "N", "N", "N", "N", "N", "N", "N", "Al", "Al", "Al", "Al", "Al", "Al", "Al", "Al", "N", "N", "N", "N", "N", "N", "N", "N", "Al", "Al", "Al", "Al", "Al", "Al", "Al", "Al", "N", "N", "N", "N", "N", "N", "N", "N", "Zr", "Zr", "Zr", "Zr", "Zr", "Zr", "Ni", "Ni", "Ni", "Ni", "Ni", "Ni", "Zr", "Zr", "Zr", "Zr", "Zr", "Zr", "Ni", "Ni", "Ni", "Ni", "Ni", "Ni", "Zr", "Zr", "Zr", "Zr", "Zr", "Zr", "Ni", "Ni", "Ni", "Ni", "Ni", "Ni", "Zr", "Zr", "Zr", "Zr", "Zr", "Zr"], "cartesian_positions_angstrom": [[-5.048, 9.637, -14.978], [-0.882, 2.424, -14.774], [-3.0, 6.093, -14.774], [3.504, 2.508, -14.461], [-0.734, 9.849, -14.461], [1.373, 6.172, -14.244], [-0.979, 4.813, -13.494], [-3.196, 8.651, -13.317], [1.236, 0.975, -13.316], [2.614, 4.03, -12.684], [0.139, 8.318, -12.684], [-1.658, 11.595, -12.732], [-2.082, 6.701, -12.31], [0.103, 2.914, -12.309], [1.721, 6.373, -11.814], [-0.009, 0.053, -10.425], [-4.617, 8.035, -10.425], [-3.215, 10.696, -10.386], [0.024, 5.393, -10.268], [-1.608, 8.044, -10.262], [1.503, 2.655, -10.262], [-2.995, 5.464, -10.179], [-1.424, 2.744, -10.179], [-1.591, 11.634, -9.864], [-0.002, 8.944, -9.721], [3.086, 3.596, -9.721], [1.608, 6.308, -9.661], [1.523, 0.875, -9.655], [-3.139, 8.951, -9.656], [-1.469, 6.292, -9.533], [0.055, 3.652, -9.533], [-1.57, 11.646, -7.884], [3.102, 3.575, -7.791], [-0.012, 8.968, -7.792], [-4.667, 11.64, -7.778], [-3.123, 8.966, -7.778], [1.563, 6.282, -7.746], [0.022, 3.605, -7.681], [-1.525, 6.286, -7.681], [-1.564, 13.424, -7.209], [-0.027, 10.761, -7.209], [-3.102, 10.762, -7.2], [3.111, 5.37, -7.165], [1.547, 8.078, -7.165], [1.568, 2.674, -7.156], [-1.559, 8.09, -7.157], [0.028, 5.396, -7.108], [-4.673, 8.074, -5.297], [-3.102, 10.761, -5.296], [1.546, 8.075, -5.264], [-1.558, 8.085, -5.267], [3.108, 5.371, -5.264], [0.011, 5.386, -5.235], [-0.003, -0.015, -5.297], [1.564, 2.678, -5.267], [-1.558, 11.653, -4.68], [1.55, 0.884, -4.686], [-0.002, 8.974, -4.677], [-3.118, 8.969, -4.686], [1.565, 6.283, -4.666], [-1.554, 6.284, -4.676], [3.112, 3.58, -4.677], [0.006, 3.581, -4.676], [-1.553, 11.656, -2.781], [1.553, 0.897, -2.781], [0.0, 8.966, -2.781], [-3.106, 8.966, -2.781], [1.553, 6.276, -2.781], [-1.553, 6.276, -2.781], [3.106, 3.586, -2.781], [0.0, 3.586, -2.781], [-4.659, 8.069, -2.193], [-3.106, 10.759, -2.193], [1.553, 8.069, -2.193], [-1.553, 8.069, -2.193], [3.106, 5.38, -2.193], [0.0, 5.38, -2.193], [0.0, 0.0, -2.193], [1.553, 2.69, -2.193], [-4.659, 8.069, -0.294], [-3.106, 10.759, -0.294], [1.553, 8.069, -0.294], [-1.553, 8.069, -0.294], [3.106, 5.38, -0.294], [0.0, 5.38, -0.294], [0.0, 0.0, -0.294], [1.553, 2.69, -0.294], [-1.553, 11.656, 0.294], [1.553, 0.897, 0.294], [0.0, 8.966, 0.294], [-3.106, 8.966, 0.294], [1.553, 6.276, 0.294], [-1.553, 6.276, 0.294], [3.106, 3.586, 0.294], [0.0, 3.586, 0.294], [-1.553, 11.656, 2.193], [1.553, 0.897, 2.193], [0.0, 8.966, 2.193], [-3.106, 8.966, 2.193], [1.553, 6.276, 2.193], [-1.553, 6.276, 2.193], [3.106, 3.586, 2.193], [0.0, 3.586, 2.193], [-4.659, 8.069, 2.781], [-3.106, 10.759, 2.781], [1.553, 8.069, 2.781], [-1.553, 8.069, 2.781], [3.106, 5.38, 2.781], [0.0, 5.38, 2.781], [0.0, 0.0, 2.781], [1.553, 2.69, 2.781], [-4.658, 8.066, 4.679], [-3.106, 10.753, 4.675], [1.562, 8.074, 4.682], [-1.543, 8.069, 4.679], [3.103, 5.381, 4.679], [0.005, 5.388, 4.679], [-0.014, -0.008, 4.676], [1.548, 2.692, 4.675], [-1.553, 11.645, 5.275], [1.543, 0.891, 5.24], [0.01, 8.963, 5.287], [-3.099, 8.956, 5.266], [1.556, 6.286, 5.288], [-1.545, 6.281, 5.292], [3.096, 3.591, 5.275], [-0.005, 3.597, 5.266], [1.511, 0.872, 7.118], [-0.009, 3.598, 7.155], [-3.1, 8.952, 7.156], [-1.562, 11.638, 7.183], [3.086, 3.587, 7.183], [-1.526, 6.292, 7.194], [0.031, 8.972, 7.19], [1.574, 6.299, 7.19], [1.517, 2.659, 7.71], [-3.15, 10.743, 7.711], [4.631, 2.673, 7.732], [-1.545, 2.706, 7.774], [-4.64, 8.067, 7.774], [-1.528, 8.089, 7.79], [0.029, 5.39, 7.79], [-3.069, 5.4, 7.815], [1.474, 2.582, 9.577], [-3.236, 10.745, 9.579], [4.55, 2.626, 9.64], [-1.513, 8.136, 9.684], [0.078, 5.378, 9.685], [-1.518, 2.69, 9.682], [-4.64, 8.099, 9.682], [-3.002, 5.439, 9.73], [3.003, 3.556, 10.132], [-1.629, 11.582, 10.133], [1.43, 0.825, 10.284], [-1.442, 6.34, 10.358], [-3.07, 8.982, 10.34], [0.032, 3.607, 10.34], [1.621, 6.326, 10.359], [0.077, 9.0, 10.36], [-0.002, 7.168, 12.04], [-1.968, 10.45, 12.02], [1.857, 3.818, 12.021], [-1.421, 4.159, 12.459], [-3.315, 7.442, 12.458], [-5.299, 11.279, 12.559], [-3.111, 12.542, 13.443], [0.995, 5.404, 13.67], [-1.03, 8.908, 13.672], [-3.498, 9.95, 13.969], [0.662, 2.743, 13.971], [-1.369, 6.375, 14.099], [-1.137, 11.341, 14.831], [3.048, 4.092, 14.831], [0.997, 7.741, 14.865], [-4.482, 11.749, 15.685], [-0.372, 4.519, 15.694], [-2.477, 8.166, 15.694], [-2.16, 13.09, 16.54], [1.929, 5.876, 16.481], [-0.152, 9.48, 16.482], [-2.521, 10.495, 17.063], [1.624, 3.315, 17.061], [-0.499, 6.876, 16.966], [-4.86, 9.119, 17.831], [-0.737, 1.978, 17.831], [-2.809, 5.542, 17.852], [-3.522, 12.304, 18.701], [0.604, 5.186, 18.714], [-1.411, 8.675, 18.714], [-5.847, 10.961, 19.492], [-1.739, 3.801, 19.518], [-3.782, 7.339, 19.518], [-1.499, 11.041, 20.026], [2.608, 3.927, 20.026], [0.543, 7.477, 20.136], [-3.812, 9.688, 20.813], [0.281, 2.6, 20.813], [-1.844, 6.099, 20.881], [-2.557, 12.86, 21.651], [1.566, 5.667, 21.769], [-0.513, 9.268, 21.769]]}}, {"contact_face": "(010)", "contact_strains_percent": [3.6, -2.2], "area_angstrom2": 66.8, "formula": "Al72N72Ni35Zr35", "electron_barrier_eV": 2.1, "hole_barrier_eV": 3.51, "interface_energy_J_per_m2": 1.86, "rough_electron_barrier_at_the_opposite_face_eV": 3.0, "k_mesh": [6, 2, 1], "largest_force_eV_per_angstrom": 0.06, "relaxation_settled": true, "thickest_mixed_layer_angstrom": 0.0, "contact_atoms": 70, "contact_atoms_over_3.6_angstrom_from_the_semiconductors": 50, "structure_from_the_learned_potential": {"lattice_angstrom": [[4.659, 2.69, 0.0], [-6.212, 10.759, 0.0], [-1.745, 3.407, 40.045]], "species": ["Zr", "Zr", "Zr", "Zr", "Zr", "Zr", "Zr", "Zr", "Zr", "Zr", "Ni", "Ni", "Ni", "Ni", "Ni", "Al", "Al", "Al", "Al", "Al", "Al", "Al", "Al", "N", "N", "N", "N", "N", "N", "N", "N", "Al", "Al", "Al", "Al", "Al", "Al", "Al", "Al", "N", "N", "N", "N", "N", "N", "N", "N", "Al", "Al", "Al", "Al", "Al", "Al", "Al", "Al", "N", "N", "N", "N", "N", "N", "N", "N", "Al", "Al", "Al", "Al", "Al", "Al", "Al", "Al", "N", "N", "N", "N", "N", "N", "N", "N", "Al", "Al", "Al", "Al", "Al", "Al", "Al", "Al", "N", "N", "N", "N", "N", "N", "N", "N", "Al", "Al", "Al", "Al", "Al", "Al", "Al", "Al", "N", "N", "N", "N", "N", "N", "N", "N", "Al", "Al", "Al", "Al", "Al", "Al", "Al", "Al", "N", "N", "N", "N", "N", "N", "N", "N", "Al", "Al", "Al", "Al", "Al", "Al", "Al", "Al", "N", "N", "N", "N", "N", "N", "N", "N", "Al", "Al", "Al", "Al", "Al", "Al", "Al", "Al", "N", "N", "N", "N", "N", "N", "N", "N", "Zr", "Zr", "Zr", "Zr", "Zr", "Ni", "Ni", "Ni", "Ni", "Ni", "Ni", "Ni", "Ni", "Ni", "Ni", "Zr", "Zr", "Zr", "Zr", "Zr", "Zr", "Zr", "Zr", "Zr", "Zr", "Ni", "Ni", "Ni", "Ni", "Ni", "Ni", "Ni", "Ni", "Ni", "Ni", "Zr", "Zr", "Zr", "Zr", "Zr", "Zr", "Zr", "Zr", "Zr", "Zr", "Ni", "Ni", "Ni", "Ni", "Ni", "Ni", "Ni", "Ni", "Ni", "Ni"], "cartesian_positions_angstrom": [[-0.485, 2.179, -15.21], [0.874, 5.674, -15.342], [-0.691, 10.583, -15.187], [-2.127, 6.856, -14.972], [-3.784, 11.591, -14.983], [-1.622, 13.081, -13.187], [-1.76, 4.186, -13.045], [1.789, 3.763, -13.048], [0.032, 8.546, -12.839], [-3.296, 9.013, -12.813], [0.289, 5.911, -12.816], [-1.379, 10.72, -12.51], [-2.036, 6.677, -12.312], [-4.082, 11.835, -12.381], [-0.203, 2.063, -12.438], [-0.099, 10.741, -10.318], [-1.598, 8.051, -10.288], [-3.047, 5.385, -10.277], [-3.079, 10.815, -10.298], [-1.484, 2.638, -10.281], [0.038, 5.406, -10.353], [1.529, 2.622, -10.222], [4.665, 2.723, -10.136], [-3.166, 8.978, -9.771], [-0.007, 8.934, -9.744], [1.616, 6.27, -9.722], [3.074, 3.562, -9.624], [0.023, 3.613, -9.661], [-1.517, 6.276, -9.65], [-4.639, 11.633, -9.579], [-1.567, 11.68, -9.598], [-3.126, 8.969, -7.794], [0.001, 8.956, -7.785], [1.569, 6.273, -7.781], [-1.541, 6.275, -7.746], [0.004, 3.602, -7.742], [3.092, 3.59, -7.707], [-1.559, 11.653, -7.702], [-4.651, 11.652, -7.678], [-1.564, 8.081, -7.218], [-4.653, 8.055, -7.198], [1.553, 8.067, -7.206], [0.016, 5.392, -7.18], [-3.104, 10.737, -7.158], [-1.547, 2.699, -7.175], [4.651, 2.691, -7.151], [1.545, 2.692, -7.15], [-4.651, 8.06, -5.272], [-3.103, 10.746, -5.251], [1.552, 8.068, -5.279], [-1.555, 8.072, -5.283], [3.106, 5.388, -5.262], [0.006, 5.386, -5.267], [-0.003, -0.001, -5.244], [1.549, 2.695, -5.246], [-1.548, 11.648, -4.69], [1.555, 0.895, -4.683], [-0.002, 8.96, -4.696], [-3.105, 8.957, -4.685], [1.554, 6.281, -4.685], [-1.555, 6.279, -4.7], [3.105, 3.592, -4.682], [-0.003, 3.593, -4.682], [-1.553, 11.656, -2.781], [1.553, 0.897, -2.781], [0.0, 8.966, -2.781], [-3.106, 8.966, -2.781], [1.553, 6.276, -2.781], [-1.553, 6.276, -2.781], [3.106, 3.586, -2.781], [0.0, 3.586, -2.781], [-4.659, 8.069, -2.193], [-3.106, 10.759, -2.193], [1.553, 8.069, -2.193], [-1.553, 8.069, -2.193], [3.106, 5.38, -2.193], [0.0, 5.38, -2.193], [0.0, 0.0, -2.193], [1.553, 2.69, -2.193], [-4.659, 8.069, -0.294], [-3.106, 10.759, -0.294], [1.553, 8.069, -0.294], [-1.553, 8.069, -0.294], [3.106, 5.38, -0.294], [0.0, 5.38, -0.294], [0.0, 0.0, -0.294], [1.553, 2.69, -0.294], [-1.553, 11.656, 0.294], [1.553, 0.897, 0.294], [0.0, 8.966, 0.294], [-3.106, 8.966, 0.294], [1.553, 6.276, 0.294], [-1.553, 6.276, 0.294], [3.106, 3.586, 0.294], [0.0, 3.586, 0.294], [-1.553, 11.656, 2.193], [1.553, 0.897, 2.193], [0.0, 8.966, 2.193], [-3.106, 8.966, 2.193], [1.553, 6.276, 2.193], [-1.553, 6.276, 2.193], [3.106, 3.586, 2.193], [0.0, 3.586, 2.193], [-4.659, 8.069, 2.781], [-3.106, 10.759, 2.781], [1.553, 8.069, 2.781], [-1.553, 8.069, 2.781], [3.106, 5.38, 2.781], [0.0, 5.38, 2.781], [0.0, 0.0, 2.781], [1.553, 2.69, 2.781], [-4.662, 8.073, 4.67], [-3.107, 10.765, 4.665], [1.557, 8.063, 4.67], [-1.555, 8.063, 4.664], [3.107, 5.38, 4.68], [-0.001, 5.378, 4.678], [0.004, 0.004, 4.669], [1.557, 2.691, 4.675], [-1.561, 11.663, 5.285], [1.556, 0.897, 5.296], [-0.002, 8.962, 5.255], [-3.105, 8.974, 5.268], [1.55, 6.273, 5.292], [-1.557, 6.275, 5.292], [3.114, 3.581, 5.287], [0.006, 3.582, 5.293], [-0.004, 8.948, 7.119], [-3.099, 8.981, 7.138], [3.128, 3.581, 7.167], [-1.568, 11.673, 7.163], [0.004, 3.583, 7.18], [-4.642, 11.662, 7.18], [1.532, 6.27, 7.183], [-1.564, 6.269, 7.185], [-0.007, 10.754, 7.695], [3.1, 5.364, 7.765], [-1.559, 8.088, 7.77], [1.527, 8.074, 7.79], [-0.017, 5.364, 7.804], [1.581, 2.693, 7.804], [-6.181, 10.768, 7.829], [-3.102, 10.756, 7.823], [-0.017, 10.724, 9.514], [3.079, 5.36, 9.624], [-1.577, 8.122, 9.644], [1.612, 2.748, 9.678], [1.505, 8.095, 9.683], [-0.045, 5.341, 9.706], [-6.105, 10.776, 9.722], [-3.087, 10.699, 9.719], [1.532, 6.264, 10.227], [-1.583, 6.316, 10.235], [-0.017, 3.511, 10.259], [-1.528, 11.646, 10.32], [-3.186, 8.907, 10.316], [-0.036, 9.015, 10.356], [3.199, 3.579, 10.393], [1.638, 0.97, 10.445], [-3.021, 12.426, 12.108], [-0.095, 2.247, 12.137], [-4.715, 8.414, 12.14], [-1.773, 6.9, 12.298], [1.554, 6.353, 12.352], [0.269, 8.615, 12.51], [-5.07, 10.84, 12.791], [-2.433, 9.645, 12.82], [2.109, 3.881, 12.93], [-0.576, 4.745, 12.999], [-1.462, 11.625, 14.269], [-3.357, 7.727, 14.331], [1.562, 1.941, 14.39], [-0.054, 6.769, 14.431], [-1.476, 2.932, 14.449], [-0.903, 9.101, 14.873], [3.939, 3.238, 14.916], [-3.817, 10.315, 14.917], [0.804, 4.333, 15.057], [-2.382, 5.355, 15.019], [-1.547, 2.94, 17.213], [1.569, 1.887, 17.196], [-3.155, 7.768, 17.123], [-0.002, 6.766, 17.198], [-1.512, 11.618, 17.126], [-2.268, 5.375, 17.723], [0.758, 4.308, 17.797], [-3.806, 10.233, 17.719], [-0.88, 9.166, 17.696], [3.893, 3.231, 17.734], [1.603, 6.188, 19.377], [-0.061, 2.417, 19.409], [-4.681, 8.353, 19.32], [-1.585, 7.276, 19.353], [-3.029, 12.114, 19.38], [0.772, 8.619, 19.873], [-0.761, 4.867, 19.965], [-5.401, 10.793, 19.933], [-2.342, 9.695, 19.916], [2.303, 3.722, 19.96], [1.579, 6.218, 22.116], [-0.041, 2.364, 22.191], [-4.704, 8.328, 22.093], [-1.535, 7.292, 22.085], [-3.1, 12.152, 22.199], [0.839, 8.625, 22.62], [-0.686, 4.863, 22.727], [-5.344, 10.741, 22.758], [-2.465, 9.723, 22.705], [2.168, 3.759, 22.758], [0.229, 6.743, 24.362], [-1.677, 3.012, 24.292], [-1.5, 11.577, 24.432], [-3.297, 7.85, 24.298], [1.466, 1.849, 24.453]]}, "structure_relaxed_in_r2scan": {"lattice_angstrom": [[4.659, 2.69, 0.0], [-6.212, 10.759, 0.0], [-1.663, 3.391, 40.12]], "species": ["Zr", "Zr", "Zr", "Zr", "Zr", "Zr", "Zr", "Zr", "Zr", "Zr", "Ni", "Ni", "Ni", "Ni", "Ni", "Al", "Al", "Al", "Al", "Al", "Al", "Al", "Al", "N", "N", "N", "N", "N", "N", "N", "N", "Al", "Al", "Al", "Al", "Al", "Al", "Al", "Al", "N", "N", "N", "N", "N", "N", "N", "N", "Al", "Al", "Al", "Al", "Al", "Al", "Al", "Al", "N", "N", "N", "N", "N", "N", "N", "N", "Al", "Al", "Al", "Al", "Al", "Al", "Al", "Al", "N", "N", "N", "N", "N", "N", "N", "N", "Al", "Al", "Al", "Al", "Al", "Al", "Al", "Al", "N", "N", "N", "N", "N", "N", "N", "N", "Al", "Al", "Al", "Al", "Al", "Al", "Al", "Al", "N", "N", "N", "N", "N", "N", "N", "N", "Al", "Al", "Al", "Al", "Al", "Al", "Al", "Al", "N", "N", "N", "N", "N", "N", "N", "N", "Al", "Al", "Al", "Al", "Al", "Al", "Al", "Al", "N", "N", "N", "N", "N", "N", "N", "N", "Al", "Al", "Al", "Al", "Al", "Al", "Al", "Al", "N", "N", "N", "N", "N", "N", "N", "N", "Zr", "Zr", "Zr", "Zr", "Zr", "Ni", "Ni", "Ni", "Ni", "Ni", "Ni", "Ni", "Ni", "Ni", "Ni", "Zr", "Zr", "Zr", "Zr", "Zr", "Zr", "Zr", "Zr", "Zr", "Zr", "Ni", "Ni", "Ni", "Ni", "Ni", "Ni", "Ni", "Ni", "Ni", "Ni", "Zr", "Zr", "Zr", "Zr", "Zr", "Zr", "Zr", "Zr", "Zr", "Zr", "Ni", "Ni", "Ni", "Ni", "Ni", "Ni", "Ni", "Ni", "Ni", "Ni"], "cartesian_positions_angstrom": [[-0.55, 2.209, -15.246], [0.793, 5.696, -15.368], [-0.759, 10.596, -15.294], [-2.19, 6.884, -15.178], [-3.904, 11.544, -15.067], [-1.757, 13.045, -13.207], [-1.831, 4.246, -13.129], [1.679, 3.77, -13.096], [-0.021, 8.521, -12.987], [-3.365, 9.0, -12.911], [0.247, 5.924, -12.838], [-1.373, 10.706, -12.569], [-2.101, 6.738, -12.464], [-4.174, 11.776, -12.478], [-0.274, 2.035, -12.523], [-0.09, 10.736, -10.332], [-1.606, 8.052, -10.336], [-3.075, 5.409, -10.313], [-3.09, 10.799, -10.325], [-1.506, 2.655, -10.3], [0.019, 5.418, -10.354], [1.562, 2.621, -10.248], [4.691, 2.723, -10.214], [-3.163, 8.972, -9.745], [-0.023, 8.936, -9.715], [1.599, 6.284, -9.714], [3.098, 3.574, -9.641], [0.031, 3.606, -9.691], [-1.533, 6.273, -9.645], [-4.635, 11.64, -9.585], [-1.574, 11.681, -9.624], [-3.122, 8.966, -7.808], [-0.006, 8.954, -7.798], [1.568, 6.282, -7.797], [-1.546, 6.275, -7.766], [0.011, 3.599, -7.775], [3.106, 3.59, -7.74], [-1.56, 11.654, -7.742], [-4.647, 11.651, -7.71], [-1.566, 8.076, -7.193], [-4.657, 8.058, -7.188], [1.549, 8.069, -7.185], [0.016, 5.388, -7.178], [-3.101, 10.74, -7.153], [-1.543, 2.701, -7.177], [4.657, 2.69, -7.148], [1.553, 2.696, -7.155], [-4.654, 8.063, -5.283], [-3.101, 10.748, -5.263], [1.551, 8.068, -5.284], [-1.556, 8.072, -5.288], [3.109, 5.388, -5.276], [0.006, 5.384, -5.279], [-0.0, -0.001, -5.258], [1.552, 2.695, -5.262], [-1.549, 11.652, -4.678], [1.557, 0.897, -4.676], [-0.002, 8.962, -4.683], [-3.107, 8.958, -4.675], [1.556, 6.278, -4.678], [-1.553, 6.278, -4.687], [3.107, 3.593, -4.675], [0.001, 3.592, -4.675], [-1.553, 11.656, -2.781], [1.553, 0.897, -2.781], [0.0, 8.966, -2.781], [-3.106, 8.966, -2.781], [1.553, 6.276, -2.781], [-1.553, 6.276, -2.781], [3.106, 3.586, -2.781], [0.0, 3.586, -2.781], [-4.659, 8.069, -2.193], [-3.106, 10.759, -2.193], [1.553, 8.069, -2.193], [-1.553, 8.069, -2.193], [3.106, 5.38, -2.193], [0.0, 5.38, -2.193], [0.0, 0.0, -2.193], [1.553, 2.69, -2.193], [-4.659, 8.069, -0.294], [-3.106, 10.759, -0.294], [1.553, 8.069, -0.294], [-1.553, 8.069, -0.294], [3.106, 5.38, -0.294], [0.0, 5.38, -0.294], [0.0, 0.0, -0.294], [1.553, 2.69, -0.294], [-1.553, 11.656, 0.294], [1.553, 0.897, 0.294], [0.0, 8.966, 0.294], [-3.106, 8.966, 0.294], [1.553, 6.276, 0.294], [-1.553, 6.276, 0.294], [3.106, 3.586, 0.294], [0.0, 3.586, 0.294], [-1.553, 11.656, 2.193], [1.553, 0.897, 2.193], [0.0, 8.966, 2.193], [-3.106, 8.966, 2.193], [1.553, 6.276, 2.193], [-1.553, 6.276, 2.193], [3.106, 3.586, 2.193], [0.0, 3.586, 2.193], [-4.659, 8.069, 2.781], [-3.106, 10.759, 2.781], [1.553, 8.069, 2.781], [-1.553, 8.069, 2.781], [3.106, 5.38, 2.781], [0.0, 5.38, 2.781], [0.0, 0.0, 2.781], [1.553, 2.69, 2.781], [-4.663, 8.072, 4.678], [-3.108, 10.766, 4.671], [1.556, 8.063, 4.676], [-1.556, 8.062, 4.672], [3.106, 5.381, 4.688], [-0.002, 5.377, 4.685], [0.004, 0.005, 4.673], [1.554, 2.692, 4.683], [-1.562, 11.665, 5.271], [1.555, 0.898, 5.284], [-0.001, 8.961, 5.248], [-3.105, 8.974, 5.257], [1.548, 6.275, 5.282], [-1.556, 6.273, 5.282], [3.114, 3.582, 5.274], [0.003, 3.584, 5.286], [-0.002, 8.946, 7.13], [-3.101, 8.979, 7.143], [3.128, 3.581, 7.168], [-1.569, 11.676, 7.164], [0.005, 3.586, 7.194], [-4.644, 11.663, 7.186], [1.531, 6.272, 7.189], [-1.563, 6.268, 7.191], [-0.01, 10.754, 7.67], [3.094, 5.366, 7.742], [-1.56, 8.084, 7.741], [1.533, 8.071, 7.775], [-0.017, 5.37, 7.792], [1.583, 2.696, 7.776], [-6.184, 10.77, 7.808], [-3.1, 10.758, 7.792], [-0.019, 10.726, 9.504], [3.083, 5.355, 9.617], [-1.582, 8.123, 9.635], [1.608, 2.746, 9.673], [1.502, 8.103, 9.695], [-0.05, 5.334, 9.722], [-6.117, 10.778, 9.73], [-3.09, 10.702, 9.71], [1.536, 6.265, 10.223], [-1.582, 6.322, 10.23], [-0.019, 3.508, 10.209], [-1.525, 11.646, 10.295], [-3.191, 8.908, 10.259], [-0.042, 9.014, 10.29], [3.189, 3.584, 10.364], [1.637, 0.973, 10.376], [-3.086, 12.374, 12.129], [-0.126, 2.246, 12.144], [-4.72, 8.42, 12.146], [-1.77, 6.93, 12.302], [1.538, 6.354, 12.344], [0.319, 8.62, 12.563], [-5.186, 10.812, 12.856], [-2.424, 9.64, 12.838], [2.096, 3.878, 12.906], [-0.578, 4.754, 12.998], [-1.493, 11.605, 14.285], [-3.316, 7.73, 14.335], [1.505, 1.945, 14.367], [-0.107, 6.771, 14.43], [-1.483, 2.933, 14.411], [-0.888, 9.122, 14.882], [3.902, 3.217, 14.895], [-3.844, 10.297, 14.901], [0.796, 4.363, 15.043], [-2.412, 5.344, 14.997], [-1.547, 2.921, 17.184], [1.567, 1.882, 17.161], [-3.144, 7.727, 17.131], [0.024, 6.785, 17.201], [-1.494, 11.624, 17.112], [-2.227, 5.361, 17.715], [0.743, 4.308, 17.776], [-3.762, 10.221, 17.683], [-0.886, 9.164, 17.688], [3.885, 3.223, 17.705], [1.63, 6.184, 19.373], [-0.082, 2.412, 19.381], [-4.681, 8.349, 19.3], [-1.565, 7.263, 19.359], [-2.994, 12.108, 19.35], [0.787, 8.607, 19.881], [-0.734, 4.871, 19.959], [-5.377, 10.809, 19.897], [-2.338, 9.672, 19.901], [2.3, 3.712, 19.936], [1.591, 6.242, 22.13], [-0.056, 2.353, 22.163], [-4.699, 8.323, 22.072], [-1.536, 7.27, 22.108], [-3.088, 12.174, 22.145], [0.8, 8.621, 22.629], [-0.667, 4.857, 22.735], [-5.337, 10.753, 22.678], [-2.43, 9.709, 22.658], [2.148, 3.762, 22.732], [0.274, 6.72, 24.385], [-1.723, 3.004, 24.305], [-1.484, 11.594, 24.324], [-3.298, 7.844, 24.261], [1.467, 1.84, 24.379]]}}, {"contact_face": "(130)", "contact_strains_percent": [1.8, 1.5], "area_angstrom2": 58.5, "formula": "Al63N64Ni24Zr24", "electron_barrier_eV": 2.54, "hole_barrier_eV": 3.06, "interface_energy_J_per_m2": 1.79, "rough_electron_barrier_at_the_opposite_face_eV": 2.38, "k_mesh": [4, 4, 1], "largest_force_eV_per_angstrom": 0.052, "relaxation_settled": true, "thickest_mixed_layer_angstrom": 0.2, "contact_atoms": 48, "contact_atoms_over_3.6_angstrom_from_the_semiconductors": 29, "structure_from_the_learned_potential": {"lattice_angstrom": [[6.212, 5.38, 0.0], [-7.765, 2.69, 0.0], [4.657, 1.796, 36.477]], "species": ["Zr", "Zr", "Zr", "Zr", "Ni", "Ni", "Ni", "Zr", "Ni", "Zr", "Zr", "Zr", "Ni", "N", "Ni", "Al", "Al", "Al", "Al", "Al", "Al", "Al", "N", "N", "N", "N", "N", "N", "N", "Al", "Al", "Al", "Al", "Al", "Al", "Al", "N", "N", "N", "N", "N", "N", "N", "Al", "Al", "Al", "Al", "Al", "Al", "Al", "N", "N", "N", "N", "N", "N", "N", "Al", "Al", "Al", "Al", "Al", "Al", "Al", "N", "N", "N", "N", "N", "N", "N", "Al", "Al", "Al", "Al", "Al", "Al", "Al", "N", "N", "N", "N", "N", "N", "N", "Al", "Al", "Al", "Al", "Al", "Al", "Al", "N", "N", "N", "N", "N", "N", "N", "Al", "Al", "Al", "Al", "Al", "Al", "Al", "N", "N", "N", "N", "N", "N", "N", "Al", "Al", "Al", "Al", "Al", "Al", "Al", "N", "N", "N", "N", "N", "N", "N", "Al", "Al", "Al", "Al", "Al", "Al", "Al", "N", "N", "N", "N", "N", "N", "N", "Ni", "Zr", "Ni", "Zr", "Zr", "Zr", "Ni", "Ni", "Ni", "Ni", "Zr", "Zr", "Zr", "Zr", "Ni", "Ni", "Ni", "Ni", "Zr", "Zr", "Zr", "Zr", "Ni", "Ni", "Ni", "Ni", "Zr", "Zr", "Zr", "Zr", "Ni", "Ni", "Ni", "Ni"], "cartesian_positions_angstrom": [[-3.236, 2.632, -15.228], [-0.124, 5.427, -15.15], [-3.435, 6.176, -14.778], [-6.594, 3.358, -14.703], [-0.705, 2.838, -14.59], [2.611, 5.42, -14.442], [-4.471, 4.172, -13.271], [1.221, 3.495, -13.0], [-1.334, 6.914, -12.857], [-1.429, 0.932, -12.835], [-2.017, 4.222, -12.723], [1.435, 6.733, -12.641], [3.809, 3.852, -12.313], [-0.058, 5.201, -12.269], [-6.356, 3.637, -11.95], [3.123, 5.33, -10.354], [-1.558, 7.988, -10.307], [-0.044, 5.34, -10.315], [-1.539, 2.658, -10.275], [-3.132, 5.458, -10.187], [-4.653, 2.798, -10.191], [1.549, 2.649, -10.129], [1.547, 6.295, -9.826], [-1.549, 0.856, -9.715], [-3.076, 3.64, -9.666], [-1.536, 6.248, -9.625], [0.003, 3.585, -9.648], [3.07, 3.593, -9.592], [-6.251, 3.552, -9.605], [1.555, 6.274, -7.8], [-1.553, 0.89, -7.77], [-3.089, 3.598, -7.732], [-1.543, 6.271, -7.722], [-0.002, 3.591, -7.731], [3.103, 3.595, -7.689], [-6.232, 3.574, -7.694], [-4.651, 2.681, -7.211], [3.098, 5.399, -7.193], [0.021, 5.385, -7.185], [-1.55, 2.681, -7.187], [6.194, 5.373, -7.165], [-3.102, 5.381, -7.162], [1.548, 2.684, -7.167], [-4.654, 2.683, -5.27], [-3.102, 5.378, -5.25], [-1.551, 2.685, -5.264], [0.009, 5.383, -5.263], [-0.007, -0.003, -5.253], [1.551, 2.69, -5.251], [3.104, 5.39, -5.266], [-6.209, 3.581, -4.698], [3.106, 3.592, -4.696], [-3.107, 3.581, -4.695], [-1.549, 6.273, -4.689], [-1.556, 0.896, -4.687], [-0.002, 3.588, -4.692], [1.554, 6.278, -4.688], [-6.212, 3.586, -2.781], [3.106, 3.586, -2.781], [-3.106, 3.586, -2.781], [-1.553, 6.276, -2.781], [-1.553, 0.897, -2.781], [0.0, 3.586, -2.781], [1.553, 6.276, -2.781], [-4.659, 2.69, -2.193], [-3.106, 5.38, -2.193], [-1.553, 2.69, -2.193], [0.0, 5.38, -2.193], [0.0, 0.0, -2.193], [1.553, 2.69, -2.193], [3.106, 5.38, -2.193], [-4.659, 2.69, -0.294], [-3.106, 5.38, -0.294], [-1.553, 2.69, -0.294], [0.0, 5.38, -0.294], [0.0, 0.0, -0.294], [1.553, 2.69, -0.294], [3.106, 5.38, -0.294], [-6.212, 3.586, 0.294], [3.106, 3.586, 0.294], [-3.106, 3.586, 0.294], [-1.553, 6.276, 0.294], [-1.553, 0.897, 0.294], [0.0, 3.586, 0.294], [1.553, 6.276, 0.294], [-6.212, 3.586, 2.193], [3.106, 3.586, 2.193], [-3.106, 3.586, 2.193], [-1.553, 6.276, 2.193], [-1.553, 0.897, 2.193], [0.0, 3.586, 2.193], [1.553, 6.276, 2.193], [-4.659, 2.69, 2.781], [-3.106, 5.38, 2.781], [-1.553, 2.69, 2.781], [0.0, 5.38, 2.781], [0.0, 0.0, 2.781], [1.553, 2.69, 2.781], [3.106, 5.38, 2.781], [-4.654, 2.692, 4.673], [-3.106, 5.378, 4.671], [-1.555, 2.687, 4.676], [-0.001, 5.379, 4.674], [-0.004, 0.004, 4.671], [1.557, 2.688, 4.67], [3.11, 5.382, 4.674], [-6.212, 3.583, 5.278], [3.108, 3.587, 5.282], [-3.104, 3.589, 5.298], [-1.56, 6.281, 5.272], [-1.553, 0.897, 5.3], [0.002, 3.577, 5.271], [1.555, 6.278, 5.272], [-0.0, 3.563, 7.149], [-1.567, 6.29, 7.148], [1.549, 6.282, 7.151], [-6.21, 3.578, 7.158], [3.114, 3.596, 7.165], [-3.097, 3.587, 7.192], [-1.555, 0.901, 7.198], [-0.02, 5.368, 7.701], [1.574, 2.68, 7.77], [-4.664, 2.691, 7.787], [3.085, 5.384, 7.79], [-3.102, 5.392, 7.807], [-7.754, 2.689, 7.806], [-1.541, 2.694, 7.813], [-0.041, 5.314, 9.534], [1.61, 2.681, 9.632], [-4.685, 2.685, 9.666], [3.049, 5.432, 9.674], [-3.078, 5.378, 9.685], [-0.008, 0.012, 9.703], [-1.51, 2.675, 9.725], [-3.119, 3.577, 10.265], [0.081, 3.582, 10.256], [1.417, 6.269, 10.258], [-1.582, 0.858, 10.249], [3.14, 3.624, 10.359], [-1.52, 6.274, 10.358], [-6.203, 3.595, 10.386], [1.533, 4.346, 11.686], [-0.039, 6.468, 12.073], [-1.331, 1.338, 12.144], [4.199, 4.209, 12.336], [-3.134, 3.337, 12.378], [1.191, 1.741, 12.453], [-0.621, 3.825, 12.793], [2.569, 6.239, 13.135], [-1.435, 7.862, 13.87], [-4.446, 4.99, 13.994], [1.428, 4.383, 14.437], [-1.553, 1.772, 14.586], [-1.852, 5.282, 14.722], [-5.093, 2.484, 14.808], [1.01, 1.877, 15.253], [4.037, 4.589, 15.077], [-2.988, 3.344, 16.247], [0.182, 5.919, 16.385], [6.124, 5.301, 16.72], [3.051, 2.68, 16.703], [-0.373, 3.431, 17.137], [2.744, 6.124, 17.098], [-5.273, 2.81, 17.458], [-2.143, 5.492, 17.458], [-1.392, 1.476, 18.632], [1.691, 4.19, 18.6], [-0.099, 6.264, 19.029], [-3.199, 3.557, 18.978], [1.173, 1.629, 19.366], [4.313, 4.32, 19.346], [2.526, 6.387, 19.792], [-0.644, 3.718, 19.772], [-1.447, 7.775, 20.899], [-4.503, 5.092, 20.848]]}, "structure_relaxed_in_r2scan": {"lattice_angstrom": [[6.212, 5.38, 0.0], [-7.765, 2.69, 0.0], [4.607, 1.834, 36.518]], "species": ["Zr", "Zr", "Zr", "Zr", "Ni", "Ni", "Ni", "Zr", "Ni", "Zr", "Zr", "Zr", "Ni", "N", "Ni", "Al", "Al", "Al", "Al", "Al", "Al", "Al", "N", "N", "N", "N", "N", "N", "N", "Al", "Al", "Al", "Al", "Al", "Al", "Al", "N", "N", "N", "N", "N", "N", "N", "Al", "Al", "Al", "Al", "Al", "Al", "Al", "N", "N", "N", "N", "N", "N", "N", "Al", "Al", "Al", "Al", "Al", "Al", "Al", "N", "N", "N", "N", "N", "N", "N", "Al", "Al", "Al", "Al", "Al", "Al", "Al", "N", "N", "N", "N", "N", "N", "N", "Al", "Al", "Al", "Al", "Al", "Al", "Al", "N", "N", "N", "N", "N", "N", "N", "Al", "Al", "Al", "Al", "Al", "Al", "Al", "N", "N", "N", "N", "N", "N", "N", "Al", "Al", "Al", "Al", "Al", "Al", "Al", "N", "N", "N", "N", "N", "N", "N", "Al", "Al", "Al", "Al", "Al", "Al", "Al", "N", "N", "N", "N", "N", "N", "N", "Ni", "Zr", "Ni", "Zr", "Zr", "Zr", "Ni", "Ni", "Ni", "Ni", "Zr", "Zr", "Zr", "Zr", "Ni", "Ni", "Ni", "Ni", "Zr", "Zr", "Zr", "Zr", "Ni", "Ni", "Ni", "Ni", "Zr", "Zr", "Zr", "Zr", "Ni", "Ni", "Ni", "Ni"], "cartesian_positions_angstrom": [[-3.306, 2.569, -15.264], [-0.147, 5.403, -15.205], [-3.467, 6.098, -14.829], [-6.636, 3.352, -14.765], [-0.754, 2.812, -14.67], [2.577, 5.343, -14.508], [-4.518, 4.086, -13.311], [1.186, 3.451, -13.063], [-1.335, 6.836, -12.936], [-1.465, 0.836, -12.936], [-2.027, 4.178, -12.782], [1.434, 6.701, -12.687], [3.751, 3.824, -12.384], [-0.086, 5.174, -12.286], [-6.502, 3.612, -12.106], [3.121, 5.337, -10.369], [-1.563, 8.013, -10.298], [-0.044, 5.332, -10.331], [-1.536, 2.629, -10.301], [-3.149, 5.472, -10.246], [-4.657, 2.791, -10.258], [1.542, 2.643, -10.214], [1.538, 6.294, -9.811], [-1.558, 0.854, -9.664], [-3.079, 3.639, -9.699], [-1.542, 6.25, -9.646], [-0.003, 3.574, -9.655], [3.057, 3.587, -9.597], [-6.231, 3.56, -9.604], [1.555, 6.28, -7.831], [-1.554, 0.888, -7.765], [-3.09, 3.605, -7.775], [-1.546, 6.273, -7.756], [0.002, 3.588, -7.761], [3.096, 3.593, -7.721], [-6.222, 3.579, -7.722], [-4.644, 2.684, -7.2], [3.092, 5.396, -7.178], [0.018, 5.387, -7.185], [-1.553, 2.689, -7.18], [6.203, 5.373, -7.156], [-3.103, 5.385, -7.16], [1.545, 2.685, -7.152], [-4.652, 2.685, -5.283], [-3.103, 5.38, -5.264], [-1.552, 2.691, -5.275], [0.009, 5.384, -5.278], [-0.004, -0.003, -5.262], [1.55, 2.691, -5.259], [3.101, 5.39, -5.275], [-6.207, 3.583, -4.686], [3.106, 3.592, -4.684], [-3.106, 3.585, -4.684], [-1.548, 6.273, -4.68], [-1.555, 0.899, -4.681], [-0.002, 3.59, -4.682], [1.554, 6.281, -4.679], [-6.212, 3.586, -2.781], [3.106, 3.586, -2.781], [-3.106, 3.586, -2.781], [-1.553, 6.276, -2.781], [-1.553, 0.897, -2.781], [0.0, 3.586, -2.781], [1.553, 6.276, -2.781], [-4.659, 2.69, -2.193], [-3.106, 5.38, -2.193], [-1.553, 2.69, -2.193], [0.0, 5.38, -2.193], [0.0, 0.0, -2.193], [1.553, 2.69, -2.193], [3.106, 5.38, -2.193], [-4.659, 2.69, -0.294], [-3.106, 5.38, -0.294], [-1.553, 2.69, -0.294], [0.0, 5.38, -0.294], [0.0, 0.0, -0.294], [1.553, 2.69, -0.294], [3.106, 5.38, -0.294], [-6.212, 3.586, 0.294], [3.106, 3.586, 0.294], [-3.106, 3.586, 0.294], [-1.553, 6.276, 0.294], [-1.553, 0.897, 0.294], [0.0, 3.586, 0.294], [1.553, 6.276, 0.294], [-6.212, 3.586, 2.193], [3.106, 3.586, 2.193], [-3.106, 3.586, 2.193], [-1.553, 6.276, 2.193], [-1.553, 0.897, 2.193], [0.0, 3.586, 2.193], [1.553, 6.276, 2.193], [-4.659, 2.69, 2.781], [-3.106, 5.38, 2.781], [-1.553, 2.69, 2.781], [0.0, 5.38, 2.781], [0.0, 0.0, 2.781], [1.553, 2.69, 2.781], [3.106, 5.38, 2.781], [-4.651, 2.694, 4.68], [-3.105, 5.379, 4.676], [-1.552, 2.689, 4.688], [0.002, 5.381, 4.687], [-0.002, 0.006, 4.68], [1.56, 2.689, 4.68], [3.115, 5.385, 4.684], [-6.208, 3.584, 5.265], [3.114, 3.59, 5.269], [-3.102, 3.593, 5.285], [-1.561, 6.283, 5.258], [-1.548, 0.9, 5.291], [0.008, 3.58, 5.26], [1.562, 6.283, 5.261], [0.01, 3.567, 7.157], [-1.566, 6.294, 7.149], [1.561, 6.29, 7.159], [-6.201, 3.576, 7.162], [3.123, 3.597, 7.167], [-3.096, 3.593, 7.198], [-1.55, 0.902, 7.212], [-0.013, 5.382, 7.659], [1.588, 2.678, 7.736], [-4.655, 2.697, 7.778], [3.092, 5.382, 7.771], [-3.098, 5.394, 7.796], [-7.746, 2.69, 7.781], [-1.54, 2.702, 7.779], [-0.017, 5.336, 9.502], [1.612, 2.68, 9.619], [-4.691, 2.676, 9.692], [3.054, 5.434, 9.688], [-3.083, 5.382, 9.705], [0.002, 0.006, 9.708], [-1.498, 2.691, 9.714], [-3.113, 3.576, 10.266], [0.09, 3.601, 10.143], [1.432, 6.262, 10.218], [-1.568, 0.881, 10.183], [3.133, 3.631, 10.351], [-1.51, 6.265, 10.312], [-6.208, 3.607, 10.344], [1.427, 4.217, 11.702], [-0.153, 6.264, 12.115], [-1.37, 1.263, 12.103], [4.107, 4.149, 12.402], [-3.088, 3.288, 12.376], [1.158, 1.637, 12.446], [-0.636, 3.732, 12.988], [2.458, 6.199, 13.089], [-1.492, 7.755, 13.886], [-4.479, 4.91, 14.058], [1.436, 4.333, 14.49], [-1.614, 1.653, 14.591], [-1.909, 5.242, 14.769], [-5.153, 2.437, 14.789], [0.939, 1.825, 15.253], [3.992, 4.53, 15.165], [-3.066, 3.29, 16.267], [0.124, 5.893, 16.401], [6.07, 5.265, 16.737], [2.991, 2.634, 16.722], [-0.463, 3.412, 17.102], [2.67, 6.124, 17.108], [-5.365, 2.812, 17.454], [-2.204, 5.453, 17.501], [-1.472, 1.458, 18.638], [1.596, 4.189, 18.59], [-0.158, 6.276, 19.037], [-3.31, 3.519, 18.983], [1.088, 1.661, 19.329], [4.217, 4.299, 19.328], [2.469, 6.35, 19.836], [-0.758, 3.738, 19.733], [-1.543, 7.787, 20.85], [-4.609, 5.078, 20.846]]}}, {"contact_face": "(001)", "contact_strains_percent": [6.2, -4.0], "area_angstrom2": 66.8, "formula": "Al72N72Ni34Zr32", "electron_barrier_eV": 2.33, "hole_barrier_eV": 3.28, "interface_energy_J_per_m2": 1.99, "rough_electron_barrier_at_the_opposite_face_eV": 2.72, "k_mesh": [6, 2, 1], "largest_force_eV_per_angstrom": 0.061, "relaxation_settled": true, "thickest_mixed_layer_angstrom": 0.0, "contact_atoms": 66, "contact_atoms_over_3.6_angstrom_from_the_semiconductors": 48, "structure_from_the_learned_potential": {"lattice_angstrom": [[4.659, 2.69, 0.0], [-6.212, 10.759, 0.0], [4.371, -4.582, 38.998]], "species": ["Ni", "Zr", "Zr", "Zr", "Ni", "Ni", "Ni", "Zr", "Zr", "Zr", "Zr", "Ni", "Zr", "Ni", "Ni", "Ni", "Ni", "Ni", "Al", "Al", "Al", "Al", "Al", "Al", "Al", "Al", "N", "N", "N", "N", "N", "N", "N", "N", "Al", "Al", "Al", "Al", "Al", "Al", "Al", "Al", "N", "N", "N", "N", "N", "N", "N", "N", "Al", "Al", "Al", "Al", "Al", "Al", "Al", "Al", "N", "N", "N", "N", "N", "N", "N", "N", "Al", "Al", "Al", "Al", "Al", "Al", "Al", "Al", "N", "N", "N", "N", "N", "N", "N", "N", "Al", "Al", "Al", "Al", "Al", "Al", "Al", "Al", "N", "N", "N", "N", "N", "N", "N", "N", "Al", "Al", "Al", "Al", "Al", "Al", "Al", "Al", "N", "N", "N", "N", "N", "N", "N", "N", "Al", "Al", "Al", "Al", "Al", "Al", "Al", "Al", "N", "N", "N", "N", "N", "N", "N", "N", "Al", "Al", "Al", "Al", "Al", "Al", "Al", "Al", "N", "N", "N", "N", "N", "N", "N", "N", "Al", "Al", "Al", "Al", "Al", "Al", "Al", "Al", "N", "N", "N", "N", "N", "N", "N", "N", "Zr", "Ni", "Ni", "Ni", "Zr", "Ni", "Zr", "Zr", "Ni", "Ni", "Ni", "Zr", "Zr", "Zr", "Ni", "Zr", "Zr", "Zr", "Zr", "Zr", "Ni", "Ni", "Ni", "Ni", "Ni", "Ni", "Ni", "Ni", "Zr", "Zr", "Zr", "Zr", "Zr", "Zr", "Zr", "Zr", "Ni", "Ni", "Ni", "Ni", "Ni", "Ni", "Ni", "Ni", "Zr", "Zr", "Zr", "Zr"], "cartesian_positions_angstrom": [[-1.3, 4.08, -14.959], [1.641, 4.634, -15.019], [-1.794, 13.271, -14.802], [-1.024, 6.673, -14.839], [1.71, 1.965, -14.801], [1.048, 8.542, -14.725], [-1.964, 10.651, -14.512], [-3.683, 8.606, -14.494], [-4.058, 11.369, -12.711], [1.71, 6.827, -12.8], [-0.187, 2.683, -13.094], [-0.381, 5.214, -12.852], [-0.462, 9.179, -12.688], [-0.972, 11.821, -12.5], [3.638, 2.88, -12.466], [-2.28, 6.778, -12.509], [1.862, 4.228, -12.469], [-3.158, 8.997, -11.993], [-0.032, 5.34, -10.414], [-1.547, 13.424, -10.292], [1.605, 2.709, -10.348], [-3.109, 5.49, -10.255], [3.065, 5.326, -10.299], [-1.609, 8.003, -10.224], [-4.657, 8.163, -10.221], [-2.998, 10.697, -10.102], [-0.066, 9.013, -9.738], [-0.008, 3.541, -9.741], [1.521, 6.321, -9.79], [-4.607, 11.636, -9.764], [-1.527, 6.252, -9.615], [-1.529, 11.683, -9.562], [3.125, 3.569, -9.621], [-3.09, 8.93, -9.531], [-0.002, 3.577, -7.805], [1.54, 6.281, -7.812], [-0.019, 8.972, -7.754], [1.557, 0.906, -7.773], [-1.538, 6.26, -7.727], [3.108, 3.589, -7.732], [-1.541, 11.674, -7.671], [-3.103, 8.951, -7.645], [1.537, 8.068, -7.211], [-1.565, 2.706, -7.212], [0.019, 5.362, -7.2], [1.547, 2.686, -7.196], [-3.112, 10.769, -7.165], [-1.537, 8.056, -7.153], [-0.004, 10.743, -7.138], [0.016, 0.024, -7.16], [-4.659, 8.059, -5.236], [-3.112, 10.769, -5.248], [1.55, 8.06, -5.279], [-1.541, 8.06, -5.247], [3.102, 5.39, -5.285], [0.01, 5.37, -5.28], [0.004, 0.016, -5.252], [1.548, 2.693, -5.275], [-1.552, 11.662, -4.687], [1.554, 0.905, -4.679], [0.007, 8.958, -4.678], [-3.101, 8.966, -4.69], [1.55, 6.274, -4.692], [-1.552, 6.262, -4.698], [3.101, 3.594, -4.698], [-0.003, 3.583, -4.693], [-1.553, 11.656, -2.781], [1.553, 0.897, -2.781], [0.0, 8.966, -2.781], [-3.106, 8.966, -2.781], [1.553, 6.276, -2.781], [-1.553, 6.276, -2.781], [3.106, 3.586, -2.781], [0.0, 3.586, -2.781], [-4.659, 8.069, -2.193], [-3.106, 10.759, -2.193], [1.553, 8.069, -2.193], [-1.553, 8.069, -2.193], [3.106, 5.38, -2.193], [0.0, 5.38, -2.193], [0.0, 0.0, -2.193], [1.553, 2.69, -2.193], [-4.659, 8.069, -0.294], [-3.106, 10.759, -0.294], [1.553, 8.069, -0.294], [-1.553, 8.069, -0.294], [3.106, 5.38, -0.294], [0.0, 5.38, -0.294], [0.0, 0.0, -0.294], [1.553, 2.69, -0.294], [-1.553, 11.656, 0.294], [1.553, 0.897, 0.294], [0.0, 8.966, 0.294], [-3.106, 8.966, 0.294], [1.553, 6.276, 0.294], [-1.553, 6.276, 0.294], [3.106, 3.586, 0.294], [0.0, 3.586, 0.294], [-1.553, 11.656, 2.193], [1.553, 0.897, 2.193], [0.0, 8.966, 2.193], [-3.106, 8.966, 2.193], [1.553, 6.276, 2.193], [-1.553, 6.276, 2.193], [3.106, 3.586, 2.193], [0.0, 3.586, 2.193], [-4.659, 8.069, 2.781], [-3.106, 10.759, 2.781], [1.553, 8.069, 2.781], [-1.553, 8.069, 2.781], [3.106, 5.38, 2.781], [0.0, 5.38, 2.781], [0.0, 0.0, 2.781], [1.553, 2.69, 2.781], [-4.658, 8.066, 4.672], [-3.104, 10.76, 4.662], [1.555, 8.064, 4.676], [-1.554, 8.063, 4.666], [3.107, 5.382, 4.673], [-0.001, 5.382, 4.683], [0.003, 0.005, 4.666], [1.555, 2.696, 4.677], [-1.556, 11.66, 5.27], [1.558, 0.896, 5.276], [-0.005, 8.957, 5.277], [-3.102, 8.968, 5.271], [1.557, 6.272, 5.295], [-1.56, 6.278, 5.296], [3.114, 3.589, 5.286], [-0.003, 3.586, 5.287], [-1.559, 11.667, 7.142], [-3.091, 8.971, 7.145], [-4.642, 11.661, 7.153], [-0.014, 8.938, 7.156], [3.124, 3.596, 7.17], [-0.013, 3.589, 7.176], [1.559, 6.265, 7.189], [-1.576, 6.282, 7.19], [-0.002, 10.757, 7.709], [1.564, 2.698, 7.751], [-0.016, 5.387, 7.775], [1.529, 8.06, 7.804], [-6.181, 10.761, 7.789], [-3.094, 10.757, 7.789], [3.114, 5.364, 7.831], [-1.57, 8.08, 7.826], [-0.003, 10.754, 9.529], [1.563, 2.725, 9.603], [-0.038, 5.411, 9.64], [-6.106, 10.773, 9.663], [1.501, 8.039, 9.694], [-3.094, 10.721, 9.671], [-1.597, 8.091, 9.745], [3.132, 5.335, 9.754], [0.03, 3.616, 10.264], [-1.602, 6.27, 10.282], [1.54, 6.22, 10.293], [-0.034, 9.028, 10.328], [1.639, 0.971, 10.308], [3.157, 3.489, 10.348], [-1.529, 11.648, 10.33], [-3.204, 8.95, 10.344], [3.185, 1.857, 11.971], [0.657, 1.199, 12.115], [2.053, 6.366, 12.153], [-2.887, 9.702, 12.25], [-0.293, 10.811, 12.207], [-0.134, 8.315, 12.27], [0.554, 4.065, 12.309], [-2.042, 6.304, 12.395], [-2.038, 11.343, 14.083], [-1.22, 4.579, 14.063], [1.679, 2.536, 14.039], [3.463, 4.621, 14.089], [-4.739, 10.657, 14.164], [0.722, 6.766, 14.263], [-3.865, 6.788, 14.299], [-1.936, 8.767, 14.385], [-2.105, 6.056, 16.221], [0.581, 4.023, 16.076], [-0.196, 10.828, 16.296], [3.291, 2.058, 16.171], [-0.219, 8.117, 16.292], [2.503, 6.051, 16.145], [-3.039, 10.209, 16.256], [0.552, 1.373, 16.132], [0.873, 9.328, 18.239], [-1.09, 4.608, 18.186], [-1.928, 11.437, 18.227], [1.532, 2.692, 18.169], [-1.957, 8.714, 18.226], [0.784, 6.644, 18.208], [-4.702, 10.782, 18.26], [3.469, 4.679, 18.153], [-2.092, 6.02, 20.23], [0.608, 4.091, 20.236], [-0.16, 10.742, 20.198], [3.287, 2.124, 20.199], [-0.193, 8.033, 20.236], [2.558, 6.043, 20.264], [-2.954, 10.12, 20.184], [0.431, 1.513, 20.218], [0.91, 9.295, 22.197], [-1.064, 4.574, 22.318], [-1.939, 11.437, 22.109], [1.553, 2.733, 22.272], [-1.95, 8.7, 22.203], [0.784, 6.603, 22.296], [-4.711, 10.788, 22.055], [3.516, 4.714, 22.391]]}, "structure_relaxed_in_r2scan": {"lattice_angstrom": [[4.659, 2.69, 0.0], [-6.212, 10.759, 0.0], [4.409, -4.565, 39.014]], "species": ["Ni", "Zr", "Zr", "Zr", "Ni", "Ni", "Ni", "Zr", "Zr", "Zr", "Zr", "Ni", "Zr", "Ni", "Ni", "Ni", "Ni", "Ni", "Al", "Al", "Al", "Al", "Al", "Al", "Al", "Al", "N", "N", "N", "N", "N", "N", "N", "N", "Al", "Al", "Al", "Al", "Al", "Al", "Al", "Al", "N", "N", "N", "N", "N", "N", "N", "N", "Al", "Al", "Al", "Al", "Al", "Al", "Al", "Al", "N", "N", "N", "N", "N", "N", "N", "N", "Al", "Al", "Al", "Al", "Al", "Al", "Al", "Al", "N", "N", "N", "N", "N", "N", "N", "N", "Al", "Al", "Al", "Al", "Al", "Al", "Al", "Al", "N", "N", "N", "N", "N", "N", "N", "N", "Al", "Al", "Al", "Al", "Al", "Al", "Al", "Al", "N", "N", "N", "N", "N", "N", "N", "N", "Al", "Al", "Al", "Al", "Al", "Al", "Al", "Al", "N", "N", "N", "N", "N", "N", "N", "N", "Al", "Al", "Al", "Al", "Al", "Al", "Al", "Al", "N", "N", "N", "N", "N", "N", "N", "N", "Al", "Al", "Al", "Al", "Al", "Al", "Al", "Al", "N", "N", "N", "N", "N", "N", "N", "N", "Zr", "Ni", "Ni", "Ni", "Zr", "Ni", "Zr", "Zr", "Ni", "Ni", "Ni", "Zr", "Zr", "Zr", "Ni", "Zr", "Zr", "Zr", "Zr", "Zr", "Ni", "Ni", "Ni", "Ni", "Ni", "Ni", "Ni", "Ni", "Zr", "Zr", "Zr", "Zr", "Zr", "Zr", "Zr", "Zr", "Ni", "Ni", "Ni", "Ni", "Ni", "Ni", "Ni", "Ni", "Zr", "Zr", "Zr", "Zr"], "cartesian_positions_angstrom": [[-1.298, 4.062, -14.983], [1.612, 4.63, -15.064], [-1.815, 13.278, -14.842], [-1.053, 6.676, -14.897], [1.688, 1.94, -14.853], [0.998, 8.553, -14.79], [-1.961, 10.645, -14.592], [-3.71, 8.624, -14.564], [-4.004, 11.373, -12.775], [1.728, 6.863, -12.872], [-0.148, 2.707, -13.136], [-0.367, 5.24, -12.889], [-0.492, 9.206, -12.757], [-0.978, 11.861, -12.595], [3.609, 2.935, -12.511], [-2.335, 6.791, -12.627], [1.848, 4.28, -12.496], [-3.176, 8.987, -12.066], [-0.023, 5.345, -10.433], [-1.553, 13.422, -10.321], [1.604, 2.708, -10.358], [-3.11, 5.489, -10.288], [3.08, 5.334, -10.335], [-1.618, 8.011, -10.26], [-4.668, 8.169, -10.237], [-3.012, 10.686, -10.141], [-0.063, 9.01, -9.738], [0.001, 3.552, -9.726], [1.529, 6.32, -9.781], [-4.615, 11.634, -9.748], [-1.527, 6.257, -9.632], [-1.545, 11.679, -9.57], [3.126, 3.578, -9.628], [-3.099, 8.924, -9.528], [0.001, 3.578, -7.818], [1.544, 6.282, -7.834], [-0.02, 8.973, -7.782], [1.557, 0.902, -7.795], [-1.538, 6.263, -7.758], [3.109, 3.59, -7.756], [-1.547, 11.672, -7.698], [-3.104, 8.949, -7.667], [1.538, 8.071, -7.206], [-1.564, 2.707, -7.2], [0.017, 5.367, -7.194], [1.55, 2.684, -7.187], [-3.113, 10.766, -7.154], [-1.537, 8.056, -7.147], [-0.008, 10.744, -7.134], [0.014, 0.021, -7.155], [-4.662, 8.059, -5.246], [-3.113, 10.767, -5.256], [1.55, 8.063, -5.29], [-1.541, 8.06, -5.257], [3.102, 5.389, -5.292], [0.009, 5.372, -5.29], [0.004, 0.014, -5.262], [1.548, 2.691, -5.283], [-1.554, 11.662, -4.677], [1.554, 0.904, -4.67], [0.006, 8.959, -4.669], [-3.102, 8.965, -4.68], [1.551, 6.277, -4.684], [-1.552, 6.264, -4.688], [3.101, 3.593, -4.688], [-0.002, 3.584, -4.685], [-1.553, 11.656, -2.781], [1.553, 0.897, -2.781], [0.0, 8.966, -2.781], [-3.106, 8.966, -2.781], [1.553, 6.276, -2.781], [-1.553, 6.276, -2.781], [3.106, 3.586, -2.781], [0.0, 3.586, -2.781], [-4.659, 8.069, -2.193], [-3.106, 10.759, -2.193], [1.553, 8.069, -2.193], [-1.553, 8.069, -2.193], [3.106, 5.38, -2.193], [0.0, 5.38, -2.193], [0.0, 0.0, -2.193], [1.553, 2.69, -2.193], [-4.659, 8.069, -0.294], [-3.106, 10.759, -0.294], [1.553, 8.069, -0.294], [-1.553, 8.069, -0.294], [3.106, 5.38, -0.294], [0.0, 5.38, -0.294], [0.0, 0.0, -0.294], [1.553, 2.69, -0.294], [-1.553, 11.656, 0.294], [1.553, 0.897, 0.294], [0.0, 8.966, 0.294], [-3.106, 8.966, 0.294], [1.553, 6.276, 0.294], [-1.553, 6.276, 0.294], [3.106, 3.586, 0.294], [0.0, 3.586, 0.294], [-1.553, 11.656, 2.193], [1.553, 0.897, 2.193], [0.0, 8.966, 2.193], [-3.106, 8.966, 2.193], [1.553, 6.276, 2.193], [-1.553, 6.276, 2.193], [3.106, 3.586, 2.193], [0.0, 3.586, 2.193], [-4.659, 8.069, 2.781], [-3.106, 10.759, 2.781], [1.553, 8.069, 2.781], [-1.553, 8.069, 2.781], [3.106, 5.38, 2.781], [0.0, 5.38, 2.781], [0.0, 0.0, 2.781], [1.553, 2.69, 2.781], [-4.66, 8.066, 4.682], [-3.107, 10.76, 4.67], [1.552, 8.063, 4.684], [-1.556, 8.064, 4.674], [3.106, 5.379, 4.68], [-0.004, 5.381, 4.689], [0.002, 0.003, 4.676], [1.554, 2.694, 4.686], [-1.558, 11.658, 5.262], [1.558, 0.894, 5.267], [-0.006, 8.958, 5.269], [-3.104, 8.969, 5.262], [1.555, 6.271, 5.281], [-1.562, 6.279, 5.282], [3.113, 3.588, 5.275], [-0.006, 3.587, 5.273], [-1.562, 11.664, 7.152], [-3.095, 8.974, 7.152], [-4.645, 11.657, 7.162], [-0.015, 8.939, 7.166], [3.122, 3.592, 7.179], [-0.015, 3.587, 7.176], [1.56, 6.261, 7.189], [-1.576, 6.282, 7.19], [-0.002, 10.758, 7.693], [1.556, 2.696, 7.721], [-0.017, 5.387, 7.75], [1.533, 8.056, 7.773], [-6.186, 10.756, 7.765], [-3.096, 10.758, 7.777], [3.112, 5.366, 7.802], [-1.575, 8.077, 7.796], [-0.002, 10.755, 9.532], [1.563, 2.712, 9.597], [-0.034, 5.408, 9.636], [-6.115, 10.774, 9.667], [1.496, 8.035, 9.682], [-3.101, 10.736, 9.693], [-1.598, 8.101, 9.739], [3.132, 5.326, 9.751], [0.029, 3.614, 10.23], [-1.604, 6.273, 10.245], [1.545, 6.224, 10.251], [-0.032, 9.012, 10.254], [1.615, 0.967, 10.263], [3.137, 3.492, 10.27], [-1.522, 11.649, 10.302], [-3.198, 8.955, 10.322], [3.218, 1.926, 12.008], [0.71, 1.226, 12.136], [2.084, 6.348, 12.136], [-2.881, 9.7, 12.235], [-0.324, 10.848, 12.221], [-0.11, 8.366, 12.261], [0.579, 4.039, 12.285], [-2.066, 6.313, 12.343], [-2.043, 11.341, 14.107], [-1.189, 4.644, 14.042], [1.689, 2.574, 14.069], [3.485, 4.632, 14.095], [-4.732, 10.661, 14.146], [0.727, 6.762, 14.212], [-3.835, 6.785, 14.277], [-1.925, 8.758, 14.379], [-2.087, 6.073, 16.227], [0.603, 4.048, 16.091], [-0.189, 10.822, 16.266], [3.296, 2.058, 16.181], [-0.155, 8.111, 16.262], [2.501, 6.101, 16.127], [-3.037, 10.202, 16.249], [0.572, 1.385, 16.13], [0.874, 9.344, 18.221], [-1.075, 4.618, 18.171], [-1.92, 11.429, 18.218], [1.56, 2.681, 18.154], [-1.941, 8.703, 18.192], [0.806, 6.643, 18.203], [-4.701, 10.747, 18.229], [3.489, 4.673, 18.121], [-2.078, 6.051, 20.198], [0.612, 4.095, 20.189], [-0.158, 10.765, 20.174], [3.276, 2.13, 20.178], [-0.195, 8.065, 20.207], [2.558, 6.051, 20.221], [-2.942, 10.126, 20.16], [0.448, 1.497, 20.188], [0.911, 9.303, 22.164], [-1.074, 4.591, 22.271], [-1.933, 11.436, 22.085], [1.568, 2.728, 22.223], [-1.951, 8.707, 22.168], [0.797, 6.608, 22.23], [-4.702, 10.768, 22.042], [3.531, 4.719, 22.324]]}}], "notes_on_the_results": {"notes": ["the search could add or remove atoms at the chemical potentials given, as if from a reservoir, and the interface energy includes what that gained; had the two crystals been their only source, with pure elements left over, the same cells would give 1.98 J/m², or less if those elements reacted in turn"]}, "run_times": ["structure search with the learned potential PET-MAD, 4 runs (175 to 214 atoms): 553 to 1,246 s each on 16 vCPUs (AMD EPYC, Intel Xeon).", "r²SCAN relaxation in our DFT code, 4 runs (175 to 214 atoms): 163 to 570 s each on 16 vCPUs (AMD EPYC).", "r²SCAN single point in our DFT code (201 atoms): 1,197 s on 16 vCPUs (AMD EPYC).", "r²SCAN single point in our DFT code, 3 runs (175 to 214 atoms): 212 to 422 s each on 16 vCPUs (AMD EPYC, Intel Xeon)."]}